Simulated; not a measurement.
{"formula": "TlU2O6", "space_group": "Imma", "property": "altermagnetism and spin splitting", "method": {"name": "r²SCAN+U (U = 1 eV on uranium)", "program": "dft", "known_error": "Its classing of a given order agreed with a second analysis for all 137 antiferromagnets in our tests, and r²SCAN overstated the largest splitting by 40% in the one metal that we set against photoemission (Yang et al., arXiv:2405.12575)."}, "notes": ["These values belong to the calculated collinear order, which may well not be the real one, and another order would have others.", "The remaining notes are on the crystal's structure and ground state.", "The moments on uranium are the spins alone, without the orbital moment, which opposes the spin and is usually as large or larger. The real moments on uranium, and their order, may be quite different, or they may vanish.", "In our tests on UO₂, CeO₂ and CeF₃, the gap in r²SCAN+U was about 1 to 3 eV too narrow (against the measured gaps in Chen and Kaltsoyannis, J. Phys. Chem. C 126, 11426, 2022; Lukens et al., Chemical Science, 2023; and Itoh et al., Journal of Luminescence, 2009).", "With spin–orbit coupling a gap in r²SCAN+U is usually too narrow, so it needn't be nearer the real one than the gap without.", "r²SCAN+U can choose the wrong magnetic order, or give one to a crystal that really has none.", "With a U, an order of the f orbitals can distort a crystal far more than it really does."], "caution": "The crystal's structure or ground state is in some doubt; see the notes after the results.", "structure": {"cell": {"a": 7.884, "b": 7.962, "c": 11.277}, "sites": [["Tl", "4e", 0, 0.25, 0.5522], ["U", "4a", 0, 0, 0], ["U", "4c", 0.25, 0.25, 0.25], ["O", "4e", 0, 0.25, 0.3239], ["O", "4e", 0, 0.25, 0.941], ["O", "16j", 0.188, 0.0613, 0.1204]], "relaxed_in": "r²SCAN+U (U = 1 eV on uranium)", "starting_structure": "a calculated one from the Alexandria database"}, "values": {"is_altermagnet": true, "largest_spin_moment_within_a_sphere_μB": 0.91, "wave_type": "d", "mean_splitting_in_the_top_1_eV_of_filled_states_eV": 0.005, "mean_splitting_in_the_bottom_1_eV_of_empty_states_eV": 0.014, "largest_splitting_in_those_filled_states_eV": 0.021, "is_clearly_below_other_sorts_of_order": false, "best_other_order_less_best_altermagnet_meV_per_magnetic_atom": 0.1}, "ground_state": {"method": "r²SCAN+U", "program": "dft", "energy_above_hull_meV_per_atom": 56, "magnetic_order": "antiferromagnetic"}, "notes_on_the_results": {"notes": ["In the calculated order, spins are opposed in all of the U2–U2 pairs at 3.94 Å. An element's sites are numbered as they come in the structure. The real crystal's pattern can be another.", "It is an altermagnet, of d-wave type. No translation or inversion takes one spin's atoms to the other's, but a twofold rotation does. So the two spins' bands are split, with a sign that changes across two surfaces through Γ. Of the orders that were searched, the best that isn't an altermagnet lies within 0.5 meV per magnetic atom of it, which is too close to rank. That compares the best order of each sort on the structure and k-points of the search's rougher runs, and so leaves out what each gains by relaxing. An order that alternates from cell to cell is no altermagnet. For each of the 4 distinct ways to double the cell, the one that is most like this order was also run, with no atom moved from this order's own relaxed structure. The lowest of those, which alternates across the (011) planes, lies within 0.5 meV per magnetic atom of it, which is too close to rank. The energy that is given for the best other order counts the lowest of the doubled cells too.", "The splittings leave out spin–orbit coupling, and are between each band and the same band of the other spin at its k-point. A mean splitting is over a mesh of 251 k-points that is skewed to keep off the planes where symmetry allows no splitting. The largest splitting found in the top 1 eV of the filled states is 0.021 eV, between −0.02 and 0.00 eV from the valence top, at the zone-boundary point k = (0.5, 0, 0.5). Bands are paired in order of energy, which understates a splitting where they cross. Here k is in the reciprocal axes of the conventional cell.", "Its class and wave type belong to the distorted crystal, and can be others in space group Fd-3m, with which the relaxation began.", "The remaining notes are on the crystal's structure and ground state.", "The crystal's relaxation moved far from the starting structure.", "The crystal's relaxation began in space group Fd-3m with 18 atoms in the primitive cell, and didn't keep that symmetry."]}, "run_times": {"this_property": ["r²SCAN+U single point with band energies (18 atoms, 5×5×5 k-mesh, bands at 125 k-points, spin-polarised): 1.9 min on 16 vCPUs (Intel Xeon).", "r²SCAN+U single point, 5 runs (spin-polarised): from 41 s (18 atoms, 4×4×4 k-mesh) to 3.3 min (36 atoms, 32 k-points) on 16 vCPUs (Intel Xeon), summing to 9.1 min.", "Together these used 2.9 vCPU-hours."]}}